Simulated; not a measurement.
{"molecule": "Hf(NH2)2(NMe2)", "what": "The cross section and rate for the ionisation of diamido(dimethylamido)hafnium by electrons, with its polarisability, in the gas", "formula": "C2H10HfN3", "ligands": {"NH2": "amido", "NMe2": "dimethylamido"}, "about": "Each species is calculated as one molecule in vacuum, in its lowest form found. Molecules are chosen to fill series, and some have never been made.", "series": ["The ions of M(NH2)2(NMe2), in the gas", "The ions of Hf(NMe2)X2, in the gas", "The ions of Hf(NH2)2X, in the gas", "The ions of Hf(NH2)ₙ(NMe2), in the gas", "The ions of Hf(NH2)₃₋ₙ(NMe2)ₙ, in the gas", "The ions of Hf(NH2)2(NMe2)ₙ, in the gas"], "method": {"structure": "The lowest form found of the neutral, a doublet, from starts that the learned potential OrbMol-v2 proposed. It was relaxed in ωB97X-D3(BJ), in PySCF.", "cross_section": "The binary-encounter-Bethe (BEB) model of Kim and Rudd (Phys. Rev. A 50, 3954), a formula with no fitted constant, on the binding and kinetic energies of Hartree–Fock orbitals from PySCF 2.15.1. Those are in def2-TZVP. The level with the largest share (100%) of the orbital that ωB97X-D3(BJ)'s ion lacks is moved to ωB97M-V's vertical ionisation energy, as is any that lies above that, and the others keep Hartree–Fock's energies, which are often too deep. The rates depend strongly on those levels, so they're rougher than the peak. It's the total over all the ions that a collision gives, but leaves out excitation followed by autoionisation. Orbitals of like energies are listed together. Atoms beyond Ne have that basis uncontracted, and SBKJC core potentials, after Huo and Kim (Chem. Phys. Lett. 319, 576). Ionisation from those cores is left out.", "on_G₀W₀'s_levels": "The same sum, on ωB97X-D3(BJ)'s orbitals in that basis, with their binding energies from PySCF's G₀W₀ (density-fitted, by analytic continuation), and with no level moved. Each estimates a band of the photoelectron spectrum, without spin–orbit coupling, though beyond about 20 eV a real band often breaks up into satellites. Levels that DFT puts deeper than 40 eV only keep DFT's energies, and are marked so. A level's make-up is Löwdin's, in the free atoms' orbitals. Each spin has levels of its own, which only roughly stand for the ion's multiplets.", "dipole_and_polarisability": "ωB97M-V without its VV10 term, in PySCF, with all electrons in x2c-TZVPPall and diffuse functions. The polarisability is the electronic part alone, from the dipole in small static fields."}, "checks_against_measurements": ["On 1 measured peak cross section of a transition metal's compound, BEB on Hartree–Fock's levels is off by 0.30 Å² (2.0%), but that is too few to judge. BEB on G₀W₀'s levels is off by 9.7%.", "The rates, and the cross sections away from the peak, aren't checked.", "On 23 measured first photoelectron bands of transition metals' compounds (mostly closed shells), G₀W₀ is off by a mean of 0.25 eV (2.6%) and at most 0.7 eV, which passes the limit of 5% that was set beforehand. Their deeper levels aren't checked.", "On 16 measured polarisabilities (of hydrides, halides, three metallocenes and OsO4), ωB97M-V is off by a mean of 0.31 Å³ (3.6%), which passes the limit of 6% that was set beforehand, as do its trends. It had no case like this one, so this counts as unchecked."], "vertical_ionisation_energy_eV": {"ωB97M-V": 5.72, "PBE0-D3(BJ)": 5.76, "r²SCAN-D4": 5.82, "B2GP-PLYP-D3(BJ)": 5.68, "CCSD(T)": 5.73}, "Hartree–Fock_orbitals_[binding_eV,kinetic_eV,electrons]": [[6.4, 22.3, 1, "moved to the ionisation energy"], [9.1, 37.7, 1], [9.4, 39.8, 1], [10.3, 36.2, 2], [10.6, 38.3, 2], [12.2, 42.5, 2], [13.6, 42.6, 2], [13.9, 35.1, 2], [14.5, 40.1, 2], [14.6, 27.3, 2], [16.2, 34.3, 2], [16.6, 26.0, 2], [16.9, 34.2, 4], [17.0, 28.9, 2], [22.3, 39.8, 2], [25.8, 36.7, 2], [29.4, 50.0, 4], [31.8, 47.0, 2], [42.7, 44.4, 1], [43.9, 42.6, 5], [80.2, 33.0, 2], [306.1, 436.0, 4], [422.1, 601.9, 6]], "BEB_cross_section_Å²": {"8 eV": 0.719, "10 eV": 1.34, "12 eV": 2.36, "15 eV": 4.16, "20 eV": 7.81, "30 eV": 12.9, "50 eV": 17.1, "70 eV": 18.0, "100 eV": 17.4, "200 eV": 13.8, "500 eV": 8.11, "1000 eV": 4.92}, "its_peak": {"eV": 72, "Å²": 18.0}, "BEB_rate_coefficient_for_Maxwellian_electrons_m³_per_s": {"kT = 2 eV": {"value": 1.9e-15, "with_the_methods'_highest_and_lowest_ionisation_energies": [1.7e-15, 1.9e-15]}, "kT = 3 eV": {"value": 8.1e-15, "with_the_methods'_highest_and_lowest_ionisation_energies": [7.8e-15, 8.2e-15]}, "kT = 5 eV": {"value": 3.5e-14, "with_the_methods'_highest_and_lowest_ionisation_energies": [3.4e-14, 3.5e-14]}, "kT = 10 eV": {"value": 1.4e-13, "with_the_methods'_highest_and_lowest_ionisation_energies": [1.4e-13, 1.4e-13]}}, "on_G₀W₀'s_levels": {"G₀W₀_levels_[binding_eV,kinetic_eV,electrons,make-up]": [[5.7, 22.5, 1, "61% Hf 5d, 36% Hf 6s"], [8.4, 39.7, 2, "70% N 2p"], [9.5, 38.2, 3, "87% N 2p"], [9.6, 37.8, 1, "82% N 2p"], [11.2, 44.1, 2, "47% N 2p"], [12.3, 45.5, 2, "70% N 2p"], [13.1, 33.9, 2, "51% C 2p, 33% H 1s"], [13.2, 40.7, 2, "68% N 2p"], [13.8, 28.0, 2, "59% C 2p, 38% H 1s"], [15.1, 35.6, 2, "44% C 2p, 32% N 2p"], [15.4, 26.3, 2, "52% C 2p, 26% H 1s"], [15.8, 34.5, 4, "56% N 2p, 29% H 1s"], [15.9, 29.6, 1, "35% C 2p, 32% N 2p"], [15.9, 29.9, 1, "34% N 2p, 32% C 2p"], [19.9, 40.9, 2, "32% H 1s, 23% C 2p"], [22.9, 37.9, 2, "48% C 2s, 31% H 1s"], [25.4, 50.7, 4, "60% N 2s, 30% H 1s"], [27.1, 47.6, 2, "41% N 2s, 27% C 2s"], [39.2, 43.1, 4, "98% Hf 5p"], [39.6, 42.7, 2, "96% Hf 5p"], [71.9, 33.5, 2, "97% Hf 5s", "DFT's"], [280.1, 435.5, 4, "99% C 1s", "DFT's"], [391.1, 601.4, 6, "100% N 1s", "DFT's"]], "BEB_cross_section_Å²": {"8 eV": 0.755, "10 eV": 1.69, "12 eV": 3.05, "15 eV": 5.37, "20 eV": 9.69, "30 eV": 15.4, "50 eV": 19.8, "70 eV": 20.5, "100 eV": 19.7, "200 eV": 15.5, "500 eV": 9.02, "1000 eV": 5.45}, "its_peak": {"eV": 69, "Å²": 20.5}, "BEB_rate_coefficient_for_Maxwellian_electrons_m³_per_s": {"kT = 2 eV": 2.2e-15, "kT = 3 eV": 1e-14, "kT = 5 eV": 4.3e-14, "kT = 10 eV": 1.7e-13}, "agreement": "Its first level, at 5.65 eV, is 1% below ωB97M-V's vertical ionisation energy. Its peak is 14% above that on Hartree–Fock's levels, and its rate at kT = 3 eV is 24% above theirs."}, "in_ωB97M-V": {"dipole_moment_D": 0.2, "mean_polarisability_Å³": 16.4}, "atoms_in_ωB97X-D3(BJ)_Å": "Hf 0.000 0.000 0.000; N -1.475 -0.309 1.386; H -1.536 0.144 2.290; H -2.269 -0.930 1.302; N 1.530 1.299 0.402; H 2.309 1.529 -0.203; H 1.641 1.831 1.257; C -1.113 -1.905 -2.138; N -0.056 -0.983 -1.775; C 0.953 -0.831 -2.803; H -1.854 -1.983 -1.323; H -0.725 -2.925 -2.328; H -1.656 -1.577 -3.046; H 1.459 -1.789 -3.031; H 1.732 -0.119 -2.477; H 0.527 -0.442 -3.748", "run_times": ["ωB97X-D3(BJ) relaxations of a neutral species, with its vibrations, and its single points in four functionals and with spin–orbit coupling, and its ions at that structure, its Hartree–Fock orbitals and its dipole in small fields, in PySCF (16 atoms): 1,235 s on 8 vCPUs (AMD EPYC).", "ωB97X-D3(BJ) single points of a neutral and its cation, with the neutral's Hartree–Fock orbitals and G0W0 levels, in PySCF (16 atoms): 202 s on 8 vCPUs (AMD EPYC)."]}